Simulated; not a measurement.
{"formula": "Li3SnSiO4(BO3)", "space_group": "P2_1/m", "property": "relaxed structure and formation energy", "method": {"name": "r²SCAN", "program": "dft", "known_error": "On oxides and halides in our tests, it missed measured formation enthalpies by 0.07 eV per atom and volumes by 1% on average. Its competing phases and elements may have used any of our builds. Put on one zero, their energies agreed within 0.13 meV per atom in nine of ten, but about one magnetic run in fifty ended in another state."}, "notes": ["A learned potential took the relaxation's first steps, and DFT finished it. No distortion of lower symmetry was looked for, except any that an order of spins or orbitals brings, so the crystal may be unstable against one.", "The values with spin–orbit coupling rest on a further run, with no atom moved. All the others leave it out.", "The hull is built from a list of measured and predicted phases of these elements, in the same method. Most of those were relaxed by a learned potential and then loosely by DFT, which in a few left the potential's cell as it was.", "A label such as Li1 counts that element's sites, in the structure's order.", "Our list of phases has no other structure of this formula, so none was compared.", "The relaxed crystal is itself among the listed phases, one from the Materials Project.", "The gap in r²SCAN is typically 20 to 30% too narrow, by our tests."], "values": {"formation_energy_eV_per_atom": -2.413, "energy_above_hull_meV_per_atom": 69, "cohesive_energy_eV_per_atom": 5.39, "band_gap_eV": 4.49, "gap_is_direct": false, "least_direct_gap_eV": 4.52, "density_g_per_cm3": 3.48, "volume_Å3_per_atom": 10.67, "magnetic_order": "none", "formation_energy_with_spin_orbit_eV_per_atom": -2.411, "band_gap_with_spin_orbit_eV": 4.49, "least_direct_gap_with_spin_orbit_eV": 4.52, "dimensions_of_bonding": 3, "is_polar": false, "nearest_neighbours_Å": {"B–O": 1.34, "Si–O": 1.61, "Li–O": 1.91, "Sn–O": 2.02}, "neighbours": {"Li1": "4 O (1 at 1.91, 1 at 1.99 and 2 at 2.15 Å) [LiO₄, with angles of 70, 99, 117 and 135°; 1 more O at 2.80 Å]", "Li2": "5 O at 1.94 to 2.50 Å [2 more O at 2.93 to 2.98 Å]", "Sn": "6 O at 2.02 to 2.13 Å [SnO₆ octahedron, angles 67 to 102°]", "Si": "4 O (1 at 1.61, 2 at 1.63 and 1 at 1.64 Å) [SiO₄ tetrahedron, angles 99 to 114°]", "B": "3 O (1 at 1.34, 1 at 1.39 and 1 at 1.41 Å)", "O1 and O3": "1 Si at 1.61 to 1.64 Å, 1 Sn at 2.02 to 2.04 Å and 2 Li at 2.26 to 2.50 Å", "O2": "1 B at 1.41 Å, 1 Sn at 2.07 Å and 2 Li at 2.14 Å", "O4": "1 B at 1.34 Å and 3 Li (2 at 1.94 and 1 at 1.99 Å)", "O5": "1 B at 1.39 Å, 1 Li at 1.91 Å and 1 Sn at 2.13 Å", "O6": "1 Si at 1.63 Å, 1 Sn at 2.03 Å and 2 Li at 2.15 and 2.24 Å"}, "shortest_distances_of_other_pairs_Å": {"Li–Si": 2.68, "Li–B": 2.73, "Li–Sn": 3.01, "Li–Li": 3.04, "Sn–Si": 3.29}, "lowest_mixture_of_other_formulas": [{"formula": "Li2SiO3", "space_group": "Cmc2_1", "share_of_atoms": 0.462, "formation_energy_eV_per_atom": -2.734, "structure_is_from": "the Materials Project"}, {"formula": "LiBO2", "space_group": "I-42d", "share_of_atoms": 0.308, "formation_energy_eV_per_atom": -2.562, "structure_is_from": "the Materials Project"}, {"formula": "SnO2", "space_group": "P4_2/mnm", "share_of_atoms": 0.231, "formation_energy_eV_per_atom": -1.869, "structure_is_from": "the Materials Project"}], "energy_above_that_mixture_meV_per_atom": 69}, "structure": {"cell": {"a": 5.112, "b": 6.495, "c": 8.403, "beta": 96.23}, "sites": [["Li", "2e", 0.2184, 0.25, 0.0993], ["Li", "4f", 0.2736, 0.5162, 0.7515], ["Sn", "2e", 0.7925, 0.25, 0.68], ["Si", "2e", 0.2625, 0.25, 0.4197], ["B", "2e", 0.6839, 0.25, 0.9678], ["O", "2e", 0.1434, 0.25, 0.5896], ["O", "2e", 0.4977, 0.25, 0.8306], ["O", "2e", 0.5836, 0.25, 0.4588], ["O", "2e", 0.6097, 0.25, 0.1162], ["O", "2e", 0.9407, 0.25, 0.9272], ["O", "4f", 0.1622, 0.0597, 0.3027]], "relaxed_in": "r²SCAN", "before_relaxation": {"source": "a calculated one from the Alexandria database", "space_group": "P2_1/m", "cell": {"a": 5.185, "b": 6.574, "c": 8.512, "beta": 96.28}, "sites": [["Li", "2e", 0.2184, 0.25, 0.0999], ["Li", "4f", 0.2718, 0.5147, 0.7521], ["Sn", "2e", 0.7909, 0.25, 0.679], ["Si", "2e", 0.2606, 0.25, 0.4205], ["B", "2e", 0.684, 0.25, 0.9667], ["O", "2e", 0.1436, 0.25, 0.5906], ["O", "2e", 0.4978, 0.25, 0.8303], ["O", "2e", 0.5808, 0.25, 0.4581], ["O", "2e", 0.61, 0.25, 0.1141], ["O", "2e", 0.9389, 0.25, 0.9264], ["O", "4f", 0.1599, 0.0606, 0.3032]]}}, "notes_on_the_results": {"notes": ["Through its 4 O, Li1 shares an edge with 1 Si, and corners with 4 Li (Li–O–Li 97 to 107°), 3 Sn and 2 B. Through its 5 O, Li2 shares edges with 2 Li and 1 Sn, and corners with 2 Li (Li–O–Li 97 to 107°), 2 Sn, 3 Si and 2 B. Through its 6 O, Sn shares edges with 2 Li and 1 B, and corners with 7 Li and 4 Si. Through its 4 O, Si shares an edge with 1 Li, and corners with 6 Li and 4 Sn. Through its 3 O, B shares an edge with 1 Sn, and corners with 6 Li.", "The formation energy is relative to bcc Li, grey Sn, diamond Si, α-rhombohedral B and O₂ molecules.", "No moments survive from a start with parallel spins.", "The band gap is indirect, from a point near k = (0.2, 0.34, −0.2) to Γ. The least direct gap lies at Γ. Here k is in the reciprocal axes of the conventional cell."]}, "run_times": {"relaxation_and_ground_state": ["The learned potential PET-MAD, first guess at the structure, which DFT may not use (26 atoms): 20 s on 4 vCPUs (AMD EPYC).", "r²SCAN single point, 2 runs (26 atoms): 11 s (144 k-points) and 13 s (36 k-points, spin-polarised) on 16 vCPUs (Intel Xeon).", "r²SCAN single point (26 atoms, 24 k-points): 14 s on 4 vCPUs (Intel Xeon).", "r²SCAN relaxation (26 atoms, 36 k-points, 5 steps): 10 s on 16 vCPUs (Intel Xeon).", "r²SCAN single point with band energies, 2 runs (26 atoms, 36 k-points): 9 s (bands at 20 k-points) and 13 s (bands at 88 k-points) on 16 vCPUs (Intel Xeon).", "r²SCAN single point with band energies (26 atoms, 36 k-points, bands at 15 k-points): 21 s on 4 vCPUs (Intel Xeon).", "r²SCAN+SOC single point with band energies (26 atoms, 24 k-points, bands at 14 k-points): 19 s on 16 vCPUs (Intel Xeon).", "Together these used 24 vCPU-minutes."]}}